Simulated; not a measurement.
{"material": "perovskite SrTiO₃ with 2 Ca for Sr and 2 Zr for Ti in 8 formula units, with its cations in a quasi-random order, stress-free", "wanted": "its permittivity, soft modes and gap, as a capacitor's dielectric", "series": ["perovskite SrTiO₃ with 2 M for Sr and 2 Zr for Ti in 8 formula units, with its cations in a quasi-random order, stress-free: M changes", "perovskite SrTiO₃ with n times 1 Ca for Sr and 1 Zr for Ti, with its cations in a quasi-random order, stress-free: the share changes", "perovskite SrTiO₃ with 2 Ca for Sr and 2 M for Ti in 8 formula units, with its cations in a quasi-random order, stress-free: M changes", "perovskite SrTiO₃ with 2 Ca for Sr in 8 formula units, made neutral, with its cations in a quasi-random order, stress-free: what makes it neutral changes", "perovskite ATiO₃ with 2 Ca for A and 2 Zr for Ti in 8 formula units, with its cations in a quasi-random order, stress-free: A changes"], "method": "Plane-wave PAW DFT in VASP 6.6.1 (a patched build, r10), at 0 K and without spin, in a neutral periodic cell, Sr₆Ca₂Ti₆Zr₂O₂₄. It has a cutoff of 600 eV, mostly the GW potentials, a correction for Pulay stress, and 8 k-points, moved a quarter of a step off Γ. Its cations' order is the one in that cell whose pair correlations are nearest to a random alloy's. The learned potential PET-MAD searched for distortions from 34 shaken starts, and PBEsol relaxed its lowest 3 minima and went on from the lowest. As the cell repeats, its added Ca and Zr atoms form endless rows of sites under 4 Å apart. Each functional relaxed the atoms and the lattice itself, and went on downhill wherever a vibration at Γ was unstable, alone or with a strain, whose stiffness was taken from the learned potential. So only distortions with this cell's period were tried. Force constants are by central differences: along all 117 directions in PBEsol, and along the soft and polar ones (21 in r²SCAN+rVV10 and 20 in the LDA) in the others, with PBEsol's between the rest. Optical permittivities and Born charges are by perturbation theory, which VASP doesn't have for meta-GGAs. So each permittivity that is labelled r²SCAN+rVV10 has that functional's structure and forces, but PBEsol's optical part and Born charges on that structure. For fields of 1 MV/cm, the atoms are relaxed at fixed strain under the field's forces on their zero-field Born charges, with the symmetry that the field leaves. Gaps are on a finer mesh through Γ. A hybrid's is for the r²SCAN+rVV10 structure, as PBEsol's gap there plus the hybrid's change from it on a coarse mesh. The dielectric-dependent hybrid is PBE0 with its share of exact exchange set to 1 over PBEsol's mean optical permittivity there.", "definitions": "Permittivities are relative and at fixed strain, for one domain with classical ions at 0 K, and have no part from moving walls, hopping defects or carriers. a, b and c are the conventional axes of the ideal perovskite structure, as this cell deforms them. Where it shears them, values along a, b and c are along the three perpendicular directions that lie nearest to them. A mean is a third of the trace. A numerical range is for every force constant being 0.1 eV/Å² stiffer or softer, and a permittivity is given as over a value where a direction that carries a dipole is too flat to resolve. The permittivity between two fields is the change in electric displacement over the change in field, each applied to the relaxed cell. An axis's soft mode is the lowest transverse vibration that gives at least a tenth of the ions' permittivity along it, or else the one that gives most. Where several give about a tenth, a slight change in the forces can change which that is. A negative frequency is an imaginary one. A polar distortion is one that allows a polarisation which the ions on their ideal sites wouldn't, and may be only a dopant's off-centring. Shifts are from the nearest ideal sites, less the anions' mean shift. Their polarisation has no part from the electrons, and includes that of the atoms that move around a dopant or vacancy, which isn't ferroelectricity. Space groups hold within 0.012 Å, and coordinations are Hoppe's effective ones. A cell's framework is the bonds of the cations on Ti's sites, up to 1.3 times each one's mean length. The cell counts as its phase while it keeps most of the ideal framework's bonds, gains few others, and keeps roughly its shape, so it may be tilted, distorted, or rebuilt around a dopant.", "known_errors": ["Against measurements, where the first method is judged by marks that were set beforehand. In these checks alone, a cell with any polar distortion counts as having a 1/ε of 0, since none of the measured crystals is ferroelectric.", "1/ε of titanates and KTaO₃ at room temperature, in r²SCAN+rVV10, PBEsol and the LDA: 5 values are off by a mean 46%, 61% and 32%, or with signs −43%, −61% and −12% (mark 20%). That misses. Scored again afterwards, with each polar cell's own permittivity: 5 values are off by a mean 36%, 42% and 32%, or with signs −33%, −41% and −12%.", "1/ε of rutile, titanates and BaZrO₃ under 50 K, in r²SCAN+rVV10, PBEsol and the LDA: 6 values are off by a mean 32%, 49% and 31%, or with signs −27%, −49% and −2.7% (mark 20%). That misses.", "1/ε between undoped oxides or their axes, in r²SCAN+rVV10, PBEsol and the LDA: 20 changes are off by 23%, 24% and 26% of their mean size (mark 50%); the sign is right in 20, 20 and 20 of 20 (mark 80%). That passes. Scored again afterwards, with each polar cell's own permittivity: 20 changes are off by 24%, 26% and 26% of their mean size; the sign is right in 20, 19 and 20 of 20.", "1/ε with doping or alloying, in rutile, perovskites and MgO, where Al in rutile has only a sign, in r²SCAN+rVV10, PBEsol and the LDA: 7 changes are off by 132%, 122% and 136% of their mean size (mark 50%); the sign is right in 8, 5 and 7 of 10 (mark 80%). That misses. Scored again afterwards, with each polar cell's own permittivity: 7 changes are off by 62%, 72% and 63% of their mean size; the sign is right in 8, 6 and 7 of 10.", "Whether a crystal, alloy or strained film is ferroelectric when cold, in r²SCAN+rVV10, PBEsol and the LDA: it's right in 17, 15 and 17 of 19 (mark 80%). That passes.", "SrTiO₃'s permittivity between ±1 MV/cm at room temperature, from a fit that is probably extrapolated, and which of two directions in rutile a field lowers more, in r²SCAN+rVV10, PBEsol and the LDA: 1 value is off by 39%, 54% and 17%, or with signs 39%, 54% and 17% (mark 30%); the sign is right in 1, 1 and 1 of 1 (mark 100%). That misses.", "Undoped oxides' soft modes at room temperature, in r²SCAN+rVV10, PBEsol and the LDA: 11 values are off by a mean 17%, 27% and 15%, or with signs −14%, −27% and −9% (mark 15%). That misses.", "Undoped oxides' lattice constants at room temperature, in r²SCAN+rVV10, PBEsol and the LDA: 12 values are off by a mean 0.2%, 0.3% and 1.2%, or with signs −0.2%, −0.3% and −1.2% (mark 0.5%). That passes.", "Undoped oxides' optical permittivity, which for the first method is PBEsol's on its structure, in r²SCAN+rVV10, PBEsol and the LDA: 7 values are off by a mean 15%, 16% and 15%, or with signs 15%, 16% and 15% (mark 10%). That misses.", "Undoped oxides' gaps, mostly optical ones, in HSE06, the dielectric-dependent hybrid, r²SCAN+rVV10, PBEsol and the LDA: 18 values are off by a mean 8%, 6%, 29%, 42% and 40%, or with signs −2.6%, 3.0%, −29%, −42% and −40% (mark 10%); 11 changes are off by 38%, 20%, 38%, 48% and 43% of their mean size (mark 50%); the sign is right in 10, 11, 10, 9 and 10 of 11 (mark 80%). That passes.", "Undoped SrTiO₃ is slightly ferroelectric here in r²SCAN+rVV10 and PBEsol, but not in the LDA, so a change that undoes this can raise its permittivity. The real crystal isn't polar even when cold, because of its ions' quantum motion, which is left out here.", "A ferroelectric cell's permittivity is that of one frozen domain. So a dopant or strain that makes it more polar can lower it here, and yet raise it at room temperature, by bringing the Curie point nearer. No such permittivity has a check against measurements.", "A finer k-mesh moved a soft mode's force constant by up to 0.1 eV/Å² in rutile, anatase and SrTiO₃, which is about 3% of a permittivity of 100, and 30% of one of 1,000. Equivalent axes can differ by as much. Four cases were repeated whole on finer meshes, which moved their gaps by under 1%.", "In the first 63 repeats in Quantum ESPRESSO, with other potentials, PBEsol's 1/ε differed by a median 3%. Soft crystals differed more: KTaO₃'s permittivity was about 330 here and 2,500 there, and BaO's 109 and 75.", "A doped cell is one arrangement, and not an average over them. So the arrangement, and the cell's shape, can decide the sign of a change, and of a trend with the share.", "The learned potential slightly favours polar forms. Of the first 135 cells that were searched again from another seed, two ended lower, by 1 and 4 meV per formula unit. "], "doubts": ["Some of these results are doubtful; see the notes after them."], "static_permittivity_along_a_b_c": {"r²SCAN+rVV10": [47.1, 97.0, 164], "PBEsol": [45.7, 90.1, 183], "LDA": [55.7, 129]}, "principal_static_permittivities": {"r²SCAN+rVV10": [45.7, 95.6, 167], "PBEsol": [44.7, 88.3, 185], "LDA": [54.1, 96.6, 140]}, "optical_permittivity_along_a_b_c": {"PBEsol on the r²SCAN+rVV10 structure": [5.32, 5.62, 5.63], "PBEsol": [5.29, 5.58, 5.6], "LDA": [5.45, 5.69, 5.68]}, "along c (the most polarisable axis in PBEsol)": {"static_permittivity's_numerical_range": {"r²SCAN+rVV10": [147, 188], "PBEsol": [161, 215], "LDA": [118, 145]}, "permittivity_between_fields_of_±1_MV_per_cm": {"r²SCAN+rVV10": 132, "PBEsol": 138, "LDA": 121}, "polarisation_gained_in_each_field_uC_per_cm2": {"r²SCAN+rVV10": [8.24, 14.97], "PBEsol": [8.79, 15.47], "LDA": [8.43, 12.86]}, "energy_stored_in_each_field_J_per_cm3": {"r²SCAN+rVV10": [3.5, 6.62], "PBEsol": [3.7, 6.97], "LDA": [3.77, 6.41]}}, "soft_mode_along_a_b_c_per_cm": {"r²SCAN+rVV10": [63, 95, 63], "PBEsol": [70, 91, 66], "LDA": [56, 67, 70]}, "its_share_of_the_ions'_permittivity": {"r²SCAN+rVV10": [0.12, 0.21, 0.1], "PBEsol": [0.21, 0.11, 0.45], "LDA": [0.13, 0.22, 0.18]}, "the_cell's_lowest_and_highest_optical_vibration_per_cm": {"PBEsol": [57, 811]}, "gap_eV": {"r²SCAN+rVV10": 2.84, "PBEsol": 2.48, "LDA": 2.41, "HSE06": 3.99, "dielectric-dependent hybrid": 4.1}, "dielectric-dependent_hybrid's_share_of_exact_exchange": 0.181, "space_group": {"r²SCAN+rVV10": "P1, with a polar distortion", "PBEsol": "P1, with a polar distortion", "LDA": "P1, with a polar distortion"}, "a_b_c_A": {"r²SCAN+rVV10": [3.964, 3.923, 3.924], "PBEsol": [3.966, 3.914, 3.914], "LDA": [3.912, 3.879, 3.882]}, "angles_deg": {"r²SCAN+rVV10": [90.0, 90.0, 90.0], "PBEsol": [90.0, 90.0, 90.1], "LDA": [90.0, 90.0, 90.0]}, "volume_per_formula_unit_A3": {"r²SCAN+rVV10": 61.01, "PBEsol": 60.75, "LDA": 58.91}, "mean_polar_shift_of_Ti_along_a_b_c_A": {"r²SCAN+rVV10": [-0.144, 0.053, 0.021], "PBEsol": [-0.156, 0.062, 0.021], "LDA": [-0.129, 0.048, 0.017]}, "mean_angle_at_the_anions_that_join_octahedra_deg": {"r²SCAN+rVV10": 161.6, "PBEsol": 160.7, "LDA": 160.5}, "what_explains_them_in_r²SCAN+rVV10": {"by_element": {"Ca": {"mean_bond_A": 2.544, "shortest_bond_A": 2.34, "coordination": 8.0, "largest_shift_A": 0.36, "mean_PBEsol_born_charge_along_a_b_c_e": [2.54, 2.55, 2.48]}, "Sr": {"mean_bond_A": 2.687, "shortest_bond_A": 2.45, "coordination": 9.7, "largest_shift_A": 0.21, "mean_PBEsol_born_charge_along_a_b_c_e": [2.57, 2.51, 2.53]}, "Ti": {"mean_bond_A": 1.944, "shortest_bond_A": 1.826, "coordination": 5.5, "largest_shift_A": 0.17, "mean_PBEsol_born_charge_along_a_b_c_e": [5.9, 6.5, 6.51]}, "Zr": {"mean_bond_A": 2.07, "shortest_bond_A": 2.02, "coordination": 6.0, "largest_shift_A": 0.06, "mean_PBEsol_born_charge_along_a_b_c_e": [5.95, 6.49, 6.48]}, "O": {"largest_shift_A": 0.58, "mean_PBEsol_born_charge_along_a_b_c_e": [-2.82, -3.01, -3.01]}}, "framework's_bonds": {"ideal": 48, "lost": 0, "new": 0}, "valence_edge": {"over_the_mean_potential_at_the_oxygen_cores_eV": 121.97, "elements'_shares": {"O": 0.97}}, "conduction_edge": {"over_the_mean_potential_at_the_oxygen_cores_eV": 124.81, "elements'_shares": {"Ti": 0.88, "O": 0.07}}}, "changes": {"from": "perovskite SrTiO₃, stress-free", "1000 over the mean static permittivity": {"r²SCAN+rVV10": 8.2, "PBEsol": 6.3, "LDA": 8.8, "methods_agree_on_the_sign": "yes"}, "the permittivity between fields of ±1 MV/cm along the most polarisable axis": {"r²SCAN+rVV10": -107.0, "PBEsol": -129.0, "LDA": -74.0, "methods_agree_on_the_sign": "yes"}, "the gap, in eV": {"r²SCAN+rVV10": 0.46, "PBEsol": 0.36, "LDA": 0.43, "HSE06": 0.5, "dielectric-dependent hybrid": 0.68, "methods_agree_on_the_sign": "yes"}}, "r²SCAN+rVV10_structure": {"cell_A": [[7.928, -0.002, 0.0], [-0.002, 7.846, -0.002], [0.0, -0.002, 7.847]], "fractional_positions": {"Ca": "0.9655 0.9948 0.0180; 0.4890 0.9944 0.0171", "Sr": "0.9859 0.9939 0.4975; 0.0067 0.5121 0.0065; 0.0008 0.5135 0.4913; 0.4869 0.9976 0.4942; 0.5034 0.5077 0.0050; 0.4866 0.5144 0.4893", "Ti": "0.2356 0.2517 0.2453; 0.2415 0.7587 0.2466; 0.2385 0.7572 0.7564; 0.7363 0.2542 0.2522; 0.7403 0.7544 0.2538; 0.7351 0.7510 0.7538", "Zr": "0.2509 0.2462 0.7542; 0.7514 0.2501 0.7501", "O": "0.3041 0.2634 0.0110; 0.0071 0.2401 0.2038; 0.2622 0.9970 0.2263; 0.2164 0.2234 0.4906; 0.0034 0.1971 0.8023; 0.3120 0.9883 0.7704; 0.2642 0.7307 0.0013; 0.0031 0.7580 0.2366; 0.2448 0.4987 0.2644; 0.2455 0.7676 0.4976; 0.0097 0.7941 0.7654; 0.2146 0.5082 0.7362; 0.7082 0.2112 0.0086; 0.5082 0.2534 0.2903; 0.7520 0.9964 0.2714; 0.8011 0.2678 0.4886; 0.5036 0.2910 0.7066; 0.7217 0.9888 0.7125; 0.7407 0.7814 0.9983; 0.5031 0.7491 0.2527; 0.7554 0.4990 0.2211; 0.7602 0.7243 0.4942; 0.5086 0.7098 0.7438; 0.7954 0.5091 0.7745"}}, "notes_on_the_results": {"doubts": ["In r²SCAN+rVV10, PBEsol and the LDA the cell is polar, so its permittivity may be a frozen ferroelectric's, and far from that at room temperature."]}, "run_times": ["a search with the learned potential PET-MAD, 3 runs (20 to 40 atoms): 64 to 392 s each on 16 vCPUs (AMD EPYC).", "PBEsol relaxation in VASP, 4 runs (40 atoms): 325 to 675 s each on 32 vCPUs (AMD EPYC, Intel Xeon).", "PBEsol forces on displaced atoms in VASP, 13 runs (40 atoms): 1,338 to 2,285 s each on 32 vCPUs (AMD EPYC, Intel Xeon).", "r²SCAN+rVV10 relaxation in VASP (40 atoms): 1,428 s on 32 vCPUs (Intel Xeon).", "PBEsol permittivity and Born charges by perturbation theory in VASP, 2 runs (40 atoms): 1,682 to 2,290 s each on 32 vCPUs (AMD EPYC).", "r²SCAN+rVV10 forces on displaced atoms in VASP, 8 runs (40 atoms): 824 to 1,254 s each on 32 vCPUs (AMD EPYC, Intel Xeon).", "r²SCAN+rVV10 relaxation under constant forces in VASP, 5 runs (40 atoms): 580 to 1,862 s each on 32 vCPUs (AMD EPYC, Intel Xeon).", "r²SCAN+rVV10 levels on a fine mesh in VASP (40 atoms): 816 s on 32 vCPUs (AMD EPYC).", "PBEsol relaxation under constant forces in VASP, 2 runs (40 atoms): 677 to 753 s each on 32 vCPUs (AMD EPYC).", "PBEsol levels on a fine mesh in VASP, 2 runs (40 atoms): 421 to 573 s each on 32 vCPUs (AMD EPYC, Intel Xeon).", "LDA relaxation in VASP (40 atoms): 519 s on 32 vCPUs (AMD EPYC).", "LDA forces on displaced atoms in VASP, 4 runs (40 atoms): 215 to 2,103 s each on 32 vCPUs (AMD EPYC, Intel Xeon).", "LDA permittivity and Born charges by perturbation theory in VASP (40 atoms): 2,181 s on 32 vCPUs (Intel Xeon).", "LDA relaxation under constant forces in VASP, 2 runs (40 atoms): 540 to 681 s each on 32 vCPUs (AMD EPYC, Intel Xeon).", "LDA levels on a fine mesh in VASP (40 atoms): 473 s on 32 vCPUs (Intel Xeon).", "HSE06 single point in VASP, 3 runs (20 to 40 atoms): 371 to 1,543 s each on 32 vCPUs (AMD EPYC).", "dielectric-dependent hybrid single point in VASP (40 atoms): 922 s on 32 vCPUs (Intel Xeon).", "PBEsol relaxation in VASP, 4 runs (20 atoms): 86 to 316 s each on 16 vCPUs (AMD EPYC, Intel Xeon).", "PBEsol forces on displaced atoms in VASP, 4 runs (20 atoms): 560 to 1,289 s each on 16 vCPUs (AMD EPYC).", "r²SCAN+rVV10 relaxation in VASP, 3 runs (20 atoms): 293 to 1,237 s each on 16 vCPUs (AMD EPYC).", "PBEsol permittivity and Born charges by perturbation theory in VASP, 2 runs (20 atoms): 764 to 1,308 s each on 16 vCPUs (AMD EPYC).", "r²SCAN+rVV10 forces on displaced atoms in VASP, 5 runs (20 atoms): 593 to 871 s each on 16 vCPUs (AMD EPYC).", "LDA relaxation in VASP, 2 runs (20 atoms): 154 to 856 s each on 16 vCPUs (AMD EPYC).", "LDA forces on displaced atoms in VASP, 3 runs (20 atoms): 135 to 442 s each on 16 vCPUs (AMD EPYC).", "PBEsol levels on a fine mesh in VASP, 2 runs (20 atoms): 126 to 176 s each on 16 vCPUs (AMD EPYC)."]}